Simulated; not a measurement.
{"formula": "Pt8Ga2Si", "space_group": "C2/m", "property": "relaxed structure and formation energy", "method": {"name": "r²SCAN", "program": "our DFT code", "known_error": "On alloys and other crystals with few anions or none in our tests, it missed measured formation enthalpies by 0.05 eV per atom and volumes by 1.5% on average. Its competing phases and elements may have used any of our builds. Put on one zero, their energies agreed within 0.13 meV per atom in nine of ten, but about one magnetic run in fifty ended in another state."}, "notes": ["A learned potential took the relaxation's first steps, and DFT finished it. No distortion of lower symmetry was looked for, except any that an order of spins or orbitals brings, so the crystal may be unstable against one.", "The values with spin–orbit coupling rest on a further run, with no atom moved. All the others leave it out. In our tests on six compounds, our DFT code and VASP differed by 0.01 eV per atom on average in the coupling's effect on the formation energy.", "The hull is built from a list of measured and predicted phases of these elements, in the same method. Most of those were relaxed by a learned potential and then loosely by DFT, which in a few left the potential's cell as it was.", "In our tests the cohesive energies of 22 transition metals missed by 0.4 eV per atom on average, and a compound carries its elements' errors in proportion.", "The states at the Fermi level are averaged over about 0.1 eV.", "A label such as Pt1 counts that element's sites, in the structure's order.", "The formation energy is relative to fcc Pt, α-Ga and diamond Si.", "Our list of phases has no other structure of this formula, so none was compared."], "values": {"formation_energy_eV_per_atom": -0.503, "energy_above_hull_meV_per_atom": 62, "cohesive_energy_eV_per_atom": 5.57, "band_gap_eV": 0.0, "states_at_fermi_level_per_eV_per_atom": 0.4, "unenhanced_sommerfeld_coefficient_mJ_per_K2_per_mol_of_atoms": 0.93, "density_g_per_cm3": 17.01, "volume_Å3_per_atom": 15.34, "magnetic_order": "none", "formation_energy_with_spin_orbit_eV_per_atom": -0.461, "band_gap_with_spin_orbit_eV": 0.0, "states_at_fermi_level_with_spin_orbit_per_eV_per_atom": 0.39, "dimensions_of_bonding": 3, "is_polar": false, "nearest_neighbours_Å": {"Pt–Si": 2.41, "Pt–Ga": 2.52}, "neighbours": {"Pt1": "1 Si at 2.41 Å, 2 Ga at 2.65 Å and 7 Pt at 2.72 to 2.88 Å", "Pt2": "1 Si at 2.41 Å, 3 Ga (2 at 2.52 and 1 at 2.93 Å) and 7 Pt at 2.72 to 2.97 Å", "Pt3": "4 Ga (1 at 2.57, 2 at 2.61 and 1 at 3.05 Å) and 8 Pt at 2.76 to 2.97 Å", "Pt4": "2 Si at 2.46 Å, 1 Ga at 2.68 Å and 6 Pt at 2.68 to 2.92 Å", "Ga": "10 Pt at 2.52 to 3.05 Å", "Si": "8 Pt (4 at 2.41 and 4 at 2.46 Å) [cube]"}, "shortest_distances_of_other_pairs_Å": {"Ga–Ga": 3.82, "Si–Si": 3.95}, "lowest_mixture_of_other_formulas": [{"formula": "Pt3Ga", "space_group": "P4/mbm", "share_of_atoms": 0.606, "formation_energy_eV_per_atom": -0.48, "structure_is_from": "the Materials Project"}, {"formula": "Pt5Si2", "space_group": "I4/m", "share_of_atoms": 0.212, "formation_energy_eV_per_atom": -0.69, "structure_is_from": "our own calculations"}, {"formula": "Pt4GaSi", "space_group": "P4/mmm", "share_of_atoms": 0.182, "formation_energy_eV_per_atom": -0.701, "structure_is_by_analogy": true}], "energy_above_that_mixture_meV_per_atom": 62}, "structure": {"cell": {"a": 16.27, "b": 3.951, "c": 5.482, "beta": 106.72}, "sites": [["Pt", "4i", 0.1071, 0, 0.4098], ["Pt", "4i", 0.143, 0, 0.9551], ["Pt", "4i", 0.2815, 0, 0.7021], ["Pt", "4i", 0.4818, 0, 0.2459], ["Ga", "4i", 0.321, 0, 0.2801], ["Si", "2a", 0, 0, 0]], "relaxed_in": "r²SCAN", "before_relaxation": {"source": "a calculated one from the Alexandria database", "space_group": "C2/m", "cell": {"a": 16.261, "b": 4.009, "c": 5.526, "beta": 106.45}, "sites": [["Pt", "4i", 0.1053, 0, 0.4156], ["Pt", "4i", 0.1441, 0, 0.9605], ["Pt", "4i", 0.2826, 0, 0.6995], ["Pt", "4i", 0.4806, 0, 0.2446], ["Ga", "4i", 0.3197, 0, 0.2753], ["Si", "2a", 0, 0, 0]]}}, "notes_on_the_results": {"notes": ["No lower state came from starting with parallel spins."]}, "run_times": {"relaxation_and_ground_state": ["The learned potential PET-MAD, first guess at the structure, which DFT may not use (11 atoms): 13 s on 4 vCPUs (AMD EPYC).", "Our DFT code, r²SCAN single point, 2 runs (11 atoms): 21 s (225 k-points, light settings) and 32 s (64 k-points, spin-polarised) on 4 vCPUs (Intel Xeon).", "Our DFT code, r²SCAN single point, 3 runs (11 atoms): from 12 s to 24 s (both of those: 225 k-points, spin-polarised, light settings) on 16 vCPUs (Intel Xeon), summing to 49 s.", "Our DFT code, r²SCAN relaxation, 2 runs (11 atoms, 5 steps): 18 s (240 k-points) and 29 s (560 k-points) on 16 vCPUs (Intel Xeon).", "Our DFT code, r²SCAN single point with band energies (11 atoms, 240 k-points, bands at 372 k-points): 33 s on 16 vCPUs (Intel Xeon).", "Our DFT code, r²SCAN single point with density of states (11 atoms, 120 k-points, 960-point k-mesh for the density of states): 19 s on 16 vCPUs (Intel Xeon).", "Our DFT code, r²SCAN+SOC single point with density of states (11 atoms, 120 k-points, 960-point k-mesh for the density of states): 64 s on 16 vCPUs (Intel Xeon).", "Together these used 61 vCPU-minutes."]}}